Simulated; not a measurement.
{"formula": "KLuMo2O8", "space_group": "P-3m1", "property": "band gap", "method": {"name": "HSE06, without phonons or spin–orbit coupling, but for the values that name the coupling", "program": "dft"}, "notes": ["The change that spin–orbit coupling makes to the gap is from HSE06 made self-consistent with it."], "structure": {"cell": {"a": 5.899, "c": 7.295}, "sites": [["K", "1a", 0, 0, 0], ["Lu", "1b", 0, 0, 0.5], ["Mo", "2d", "1/3", "2/3", 0.2353], ["O", "2d", "1/3", "2/3", -0.0005], ["O", "6i", 0.1683, 0.8317, 0.314]], "relaxed_in": "r²SCAN", "starting_structure": "a calculated one from the Materials Project"}, "values": {"band_gap_eV": 5.56, "gap_type": "direct", "valence_top_at": "Γ", "conduction_bottom_at": "Γ", "least_direct_gap_eV": 5.56, "band_gap_with_spin_orbit_eV": 5.53, "least_direct_gap_with_spin_orbit_eV": 5.53}, "ground_state": {"method": "r²SCAN", "program": "dft", "energy_above_hull_meV_per_atom": 21, "band_gap_eV": 4.49, "magnetic_order": "none"}, "notes_on_the_results": {"notes": ["The valence bands are as high at M, to within 0.01 eV.", "The remaining notes are on the crystal's structure and ground state.", "The crystal lies 21 meV per atom above another structure of this formula, a measured one (COD 2243691) in space group Pbcn."], "on_the_method": {"known_error": "In our tests on 35 oxides of early transition metals to which it gave over 4 eV, HSE06's gap was always wider than the measured one, mostly an edge of absorption, by 1.0 eV on average."}}, "run_times": {"this_property": ["HSE06 single point with band energies (12 atoms, 36 k-points, bands at 3 k-points): 41 s on 16 vCPUs (Intel Xeon).", "r²SCAN+SOC single point with band energies (12 atoms, 36 k-points, with a search for the band edges over many further k-points): 10 s on 16 vCPUs (Intel Xeon).", "HSE06+SOC single point with band energies (12 atoms, 36 k-points, bands at 1 k-point): 1.7 min on 16 vCPUs (Intel Xeon).", "Together these used 41 vCPU-minutes."]}}